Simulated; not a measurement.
{"formula": "LiN3", "space_group": "C2/m", "property": "relaxed structure and ground state", "method": {"name": "optB86b-vdW", "program": "VASP 6.6.1", "in_general": "The crystal is relaxed with density functional theory in VASP, a plane-wave PAW code, using optB86b-vdW, a nonlocal van der Waals functional, with spin. DFT starts from a learned potential's guess (PET-MAD or PET-OMat) where that lies near the starting structure, and from the starting structure too where the guess goes far. A few collinear magnetic orders are tried wherever a moment survives, and the relaxation keeps the starting symmetry unless such an order lowers it. All this is at 0 K, for perfectly ordered crystals, without zero-point energy, spin–orbit coupling or a Hubbard U. VASP gives the energies, forces and stresses, and our own optimiser moves the atoms and the cell, with the stress corrected for the finite cutoff."}, "structure": {"cell": {"a": 5.538, "b": 3.282, "c": 4.87, "beta": 104.86}, "sites": [["Li", "2a", 0, 0, 0], ["N", "2d", 0, 0.5, 0.5], ["N", "4i", 0.3854, 0, 0.2593]], "relaxed_in": "optB86b-vdW", "starting_structure": "a calculated one from the Materials Project", "before_relaxation": {"space_group": "C2/m", "cell": {"a": 5.503, "b": 3.269, "c": 4.84, "beta": 104.78}, "sites": [["Li", "2a", 0, 0, 0], ["N", "2d", 0, 0.5, 0.5], ["N", "4i", 0.3846, 0, 0.2592]]}}, "values": {"volume_Å3_per_atom": 10.69, "density_g_per_cm3": 1.9, "formation_energy_eV_per_atom": -0.236, "band_gap_eV": 3.66, "least_direct_gap_eV": 4.11, "magnetic_order": "none"}, "notes_on_the_results": {"notes": ["Relaxed LiN₃: space group C2/m, 4 atoms in the primitive cell, 10.69 Å³ per atom, 1.90 g/cm³", "Neighbours: Li has 6 N (2 at 2.18 and 4 at 2.26 Å) [LiN₆ octahedron, angles 87 to 93°]. N1 has 2 N at 1.18 Å (180° apart). N2 has 1 N at 1.18 Å and 3 Li (1 at 2.18 and 2 at 2.26 Å). The shortest Li–Li distance is 3.22 Å.", "Formation energy: −0.236 eV per atom, from bcc Li (space group Im-3m) and N₂ molecules.", "Magnetism: no moments survive from a start with parallel spins.", "Band gap (optB86b-vdW): 3.66 eV, indirect, from the zone-boundary point k = (0, 0, 0.5) to the zone-boundary point k = (1, 0, −0.5). The least direct gap is 4.11 eV, at the zone-boundary point k = (0.5, 0.5, −0.5). Here k is in the reciprocal axes of the conventional cell."]}, "run_times": {"this_calculation": ["VASP, optB86b-vdW single point, 2 runs (4 atoms): 15 s (108 k-points, spin-polarised, light settings) and 56 s (486 k-points) on 16 vCPUs (AMD EPYC).", "The learned potential PET-OMat, finite-difference Hessian to precondition DFT's relaxation (4 atoms): 10 s on 4 vCPUs (AMD EPYC).", "VASP, optB86b-vdW relaxation (4 atoms, 108 k-points, 7 steps): 49 s on 16 vCPUs (AMD EPYC).", "VASP, optB86b-vdW single point with band energies (4 atoms, 196 k-points, bands at 478 k-points): 34 s on 16 vCPUs (AMD EPYC).", "Together these used 42 vCPU-minutes."]}}